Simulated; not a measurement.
{"defect": "a dangling bond on Ge, backed by three Ge", "passivant": "F", "place": "0.5 Å into the Ge from interface 2, the lower (001) face of Ge under Al₂O₃", "stack": "Al₂O₃ on Ge(001)", "series": ["one dangling bond's passivants (at H116, a dangling bond on Ge, backed by three Ge) in a stack of Al₂O₃ on Ge(001), by the passivant", "F on the dangling bonds in a stack of Al₂O₃ on Ge(001)"], "model": "The clean cell has 242 atoms and is 11.4 × 11.4 Å in the plane. It repeats 17 Å of Ge and 13 Å of amorphous Al₂O₃, with no vacuum. The cell is a periodic stack of 17 Å of Ge(001), at its own r²SCAN lattice in the plane, and 13 Å of amorphous Al₂O₃, of about 3.1 g/cm³. The channel's two faces have 25 Ge–O and 4 Ge–H bonds, and 2 Ge–Ge between their own atoms. The film has just enough oxygen to close every shell. The learned potentials NEP89 and PET-MAD melted the film and cooled it over about 140 ps, with restraints that kept the faces' chosen bonds, the layers and a small dipole, and kept it from crystallising. It was chosen from several such quenches for a clean gap and a weak field in the channel, in r²SCAN. r²SCAN made and undid 12 defects in it, to let it settle, and relaxed its atoms and its period. A real interface has many local structures, and this is only one model. ", "method": "Plane-wave PAW DFT in our DFT code, with waves that fade out about a cutoff of 510 eV and end at 561, the one k-point (¼, ¼, ¼) and 0.01 eV of Gaussian smearing. The meta-GGA r²SCAN and the screened hybrid HSE06 each relaxed all the atoms, at a fixed lattice. The learned potential PET-MAD, which knows no charge, relaxed 11 starts of the bare defect and 68 with the passivant, and proposed their forms. Rough neutral single points, and then the relaxed states' orbitals, suggested which charges could be stable with the Fermi level between about -1.6 and 2.5 eV on HSE06's scale below. No charge past ±4 was tried, nor past ±2 in a cell that differs from the clean one only by an O atom or an added H. r²SCAN relaxed the likeliest forms, and any that were built by rule, with the charge +1, 0 or −1 when bare and 0 with the passivant. In each charge that the passivated one held, it also relaxed any new form among the lowest two that another learned potential found from those forms and 32 or more distortions. For the passivated defect that search had two rounds, whose starts and forms are counted together, repeats included. The second had more and other distortions, and handed up to twice as many forms to r²SCAN. HSE06 relaxed the lowest of them, and further starts. Each charge's lowest state was then solved again with a free spin and a search for lower electronic states. A charge counts only if it stays at the defect, and its periodic images are removed by this study's own solution of Komsa and Pasquarello's model for layered dielectrics. The single points are only of the charges that HSE06 holds. So small a cell can't show a shallow level. A layer's band edges are calculated apart, in the same functional on a k-mesh, and lined up by the potential at its inner atoms. They are the bulk material's, and lack a thin layer's confinement, though a monolayer's are those of the lone sheet. A crystal's have r²SCAN's shift from spin–orbit coupling, which nothing else has, and a glass's lie in the tails of its bands. No energy has vibrations or temperature.", "known_errors": "Against 10 measured activation energies of H₂'s reaction with dangling bonds and of the H's loss, with zero-point terms, HSE06 was 0.35 eV off on average (16% of their size). That missed our marks, but beat predicting no change between like cases. The others' mean misses were: HISS 0.36 eV (17%), r²SCAN 0.39 eV (18%). At the Si and Ge of a channel, its barriers counted from H₂ in the gas were on average 0.33 eV too low (21%), and its energies to free an H atom 0.48 eV too high (18%). Some of the measured barriers count from H₂ dissolved in the oxide, which could move that first error by 0.1 eV (6%) either way. Those are all in Si, SiGe, SiC or SiO₂, and no other material's, passivant's or step's energy was checked. r²SCAN's anharmonic X–H stretches were on average 2.6% from 12 measured ones, some of them on free surfaces. That failed our check, as it did no better between like cases than predicting no change. Against 10 measured levels of dangling bonds at Si and SiC under SiO₂, HSE06 was 0.58 eV off on average (28% of the gap). That failed our check, as it did no better between like cases than predicting no change. On Si its +1/0 levels were on average 0.31 eV too low (28%), and its 0/−1 levels 0.13 eV too high (12%). On SiC those of a C adatom over a second-layer C, which may not be the measured centre, were 2.01 eV too high (62%). Against 46 measured levels of main-group defects in bulk crystals, placed in the middle of such stacks' channels, HSE06 gave a value for 43, and was 0.13 eV off on average (7% of the gap). That missed our marks, but beat predicting no change between like cases. Against 24 measured levels of transition metals placed likewise, HSE06 was 0.18 eV off on average (13% of the gap). That passed our check. Against 9 measured levels in insulators, which are less surely assigned, HSE06 gave a value for 7, and was 0.54 eV off on average (8% of the insulator's calculated gap), mostly too low. That missed our marks, but beat predicting no change between like cases. Against 36 measured valence offsets at insulators, HSE06 was 0.73 eV off on average (36% of their size), mostly too low. That missed our marks, but beat predicting no change between like cases. HSE06's isotropic hyperfine couplings were a median of 22% from 9 measured ones. That missed our marks, but beat predicting no change between like cases. This stack's HSE06 barrier for holes from Ge into amorphous Al₂O₃, as a mean over its interfaces, is 0.90 eV (28%) under one laboratory's measurement. A 4×4 k-mesh moved r²SCAN's formation energies of seven defects by up to 0.03 eV (about 1%) in a stack on Si that is 12 Å wide, and a Si vacancy's by 0.18 eV (about 5%) in one of 11 Å. The search for forms had one round unless the method says two, and it can miss a lower one, above all in a glass. After one round, a harder search put some charge over 0.1 eV lower in r²SCAN in 18 of 70 random defects, by 0.55 eV on average (19% of those formation energies) and up to 1.3. After two, a third round did so in 8 of 50 others, by 0.47 eV on average (23% of those formation energies) and up to 1.0. A state with fewer than two unpaired electrons had our DFT code's light search for lower electronic states, and its standard one lowered none of 180 such states. In 139 defects, VASP's r²SCAN levels on the same structures differed by 0.02 eV on average (0.8% of the first layer's HSE06 gap). In 73 cases drawn at random, a wider search from another seed found a passivated form over 0.1 eV lower in r²SCAN for 21, by up to 3.44 eV (74% of its binding energy). In 69 cases, VASP's r²SCAN binding energy on the same structures differed by 0.03 eV on average (0.5%).", "notes": ["The stack was built round an H atom at this site, so a larger passivant may have less room than one that was there as the insulator grew.", "In each charge the search preferred forms in which the passivant stays as a cap on that atom. One with other bonds can be lower.", "The lone interstitial: In HSE06's charge +1 it brings the new bonds Ge51–F243 and Ge60–F243. In HSE06's charge −1 it makes no bond.", "Where a charge has rebonded, that goes into its binding and reaction energies too.", "Bare: At a level outside the gap of Ge, one of the two charges would in time give its carrier to those bands. It stays at the defect here, since this thin cell's gap is wider or its own atoms hold it.", "With the passivant: In HSE06's charge 0 every held start rebonded, so that the defect left the site at which it was made, or spread into the glass.", "With the passivant: No other charge was run, as no form had an orbital at the defect that could take one in that range. This cell can't show a shallow level.", "With the passivant: The defect may have further levels in its own layer's wider gap, since a charge whose orbital lies in the bands of Ge can't be kept on it here."], "conventions": "Edges, levels and orbitals count from each functional's own valence edge of Ge, where that layer comes nearest to the bare defect, though a lone interstitial inside that layer counts from the edge at its own place. A built-in field makes that edge vary with depth, which moves any energy that changes the charge. A binding energy is what it takes to remove the passivant, and a reaction energy is negative where passivation gives energy off. An energy at an edge or at mid-gap has the Fermi level there in Ge, and each defect in its lowest held charge. Atoms keep their numbers in the clean stack, added ones follow those, and z runs across the layers. Each near atom is at its periodic image nearest the defect, so a bond may cross the cell's edge. An IAO charge is an atom's charge in our DFT code's intrinsic atomic orbitals.", "band_edges_eV": {"HSE06": {"Ge": {"valence": 0.0, "conduction": 0.67}, "amorphous Al₂O₃": {"valence": -2.26, "conduction": 3.18}}, "HISS": {"Ge": {"valence": 0.0, "conduction": 0.93}, "amorphous Al₂O₃": {"valence": -2.7, "conduction": 3.81}}, "TASK": {"Ge": {"valence": 0.0, "conduction": 0.73}, "amorphous Al₂O₃": {"valence": -1.77, "conduction": 4.34}}, "r²SCAN": {"Ge": {"valence": 0.0, "conduction": 0.26}, "amorphous Al₂O₃": {"valence": -1.65, "conduction": 2.73}}, "G₀W₀ from HSE06, in the bulk crystal, on HSE06's scale, with no like correction to the defect's levels": {"known_error": "G₀W₀'s edges aren't shown to be better than the hybrids'.", "Ge": {"valence": -0.51, "conduction": 0.27}}}, "binding_energy_eV": {"against a free F atom": {"with both in charge 0": {"HSE06": 4.31, "HISS": 4.22, "r²SCAN": 4.61}, "at the valence edge": {"HSE06": 4.31, "HISS": 4.22, "r²SCAN": 4.49}, "at mid-gap": {"HSE06": 4.06, "HISS": 4.12, "r²SCAN": 4.35}, "at the conduction edge": {"HSE06": 3.72, "HISS": 3.65, "r²SCAN": 4.22}}, "against interstitial F, as found at one place 7.1 Å into the Ge": {"at the valence edge, where HSE06 gives that the charge +1": {"HSE06": 1.96, "r²SCAN": 1.75}, "at mid-gap, where HSE06 gives that the charge −1": {"HSE06": 1.48, "r²SCAN": 1.49}, "at the conduction edge, where HSE06 gives that the charge −1": {"HSE06": 0.81, "r²SCAN": 1.23}}}, "reaction_energy_at_mid-gap_eV": {"exchanging atoms with F₂ molecules": {"HSE06": -3.28, "HISS": -3.47, "r²SCAN": -3.5}, "from HF, giving off 1/2 H₂": {"HSE06": -0.37, "HISS": -0.43, "r²SCAN": -0.68}}, "effect on the gap of Ge": {"bare, it has a deep level in the gap; with the passivant, it is neutral across the gap": ["HSE06", "HISS"], "bare, it has the charge −1 across the gap, as a fixed charge or an ionised acceptor; with the passivant, it is neutral across the gap": ["r²SCAN"]}, "lowest_held_charges_as_the_Fermi_level_rises_through_that_gap": {"bare": {"HSE06": ["0", "−1"], "HISS": ["0", "−1"], "TASK": ["0", "−1"], "r²SCAN": ["−1"]}, "passivated": {"HSE06": ["0"], "HISS": ["0"], "r²SCAN": ["0"]}}, "charge_transition_levels_eV": {"bare": {"+1/0": {"HSE06": -0.33, "HISS": -0.2, "TASK": -0.52}, "0/−1": {"HSE06": 0.07, "HISS": 0.36, "TASK": 0.08, "r²SCAN": -0.12}}, "passivated": "No deep level was found."}, "agreement_of_the_functionals": {"spread_of_the_binding_energy_at_mid-gap": "0.29 eV, or 7% of HSE06's binding energy", "all_give_the_reaction_with_the_elements_one_sign": true, "all_give_one_effect_on_the_gap": false}, "bare_at_mid-gap_in_HSE06": [{"charge": "−1", "net_spin_moment_mu_B": 0, "atoms": [{"atom": "Ge6", "bonds_angstrom": {"Ge9": 2.516, "Ge16": 2.516, "Ge3": 2.557}, "bond_angles_degrees": [87.8, 92.8, 95.9], "iao_charge": 0.04, "iao_charge_in_the_clean_stack": 0.11}], "largest_move_of_a_host_atom_angstrom": {"within 5 Å": 0.5, "beyond": 0.06}, "localised_orbitals": [{"eV": -0.29, "spin": "both", "filling": 1.0, "share_on_the_near_atoms": 0.65, "largest_shares": {"Ge6": 0.28, "Ge16": 0.11, "Ge9": 0.05, "Ge24": 0.05}}], "included_correction_for_periodic_images_eV": 0.03}], "passivated_in_HSE06": [{"charge": "0", "net_spin_moment_mu_B": 0, "atoms": [{"atom": "F243", "bonds_angstrom": {"Ge6": 1.767}, "iao_charge": -0.5}, {"atom": "Ge6", "bonds_angstrom": {"F243": 1.767, "O137": 1.888, "Ge3": 2.446, "Ge9": 2.539}, "bond_angles_degrees": [88.8, 94.6, 101.1, 113.9, 114.3, 136.3], "iao_charge": 0.83, "iao_charge_in_the_clean_stack": 0.11}, {"atom": "Ge16", "bonds_angstrom": {"Ge21": 2.454, "Ge24": 2.472, "Ge7": 2.496}, "bond_angles_degrees": [98.0, 99.1, 101.8], "iao_charge": -0.15, "iao_charge_in_the_clean_stack": -0.06}, {"atom": "O137", "bonds_angstrom": {"Al197": 1.799, "Ge6": 1.888, "Al158": 1.956}, "bond_angles_degrees": [116.9, 118.7, 120.4], "iao_charge": -0.82, "iao_charge_in_the_clean_stack": -0.93}, {"atom": "Al183", "bonds_angstrom": {"O149": 1.777, "O166": 1.882, "O221": 1.895, "O108": 1.959, "O112": 2.196}, "iao_charge": 1.32, "iao_charge_in_the_clean_stack": 1.36}], "new_bonds_angstrom": {"Ge6–O137": 1.89, "Ge6–F243": 1.77, "O112–Al183": 2.2, "O166–Al183": 1.88}, "broken_bonds_angstrom": {"Ge6–Ge16": 2.84, "O137–Al183": 3.06}, "largest_move_of_a_host_atom_angstrom": {"within 5 Å": 0.83, "beyond": 0.18}, "included_correction_for_periodic_images_eV": -0.03, "near_atoms_angstrom": {"Ge6": [0.73, -0.3, 0.39], "F243": [-0.73, 0.3, -0.39], "O137": [1.53, -0.47, -1.31], "Ge16": [-1.25, 0.41, 2.3], "Ge3": [2.26, 1.45, 1.16], "O219": [-0.78, -1.69, -2.42], "Al197": [1.08, -1.83, -2.4], "Ge9": [1.31, -2.19, 1.99], "O113": [2.79, 1.66, -0.5], "Al158": [2.28, 1.13, -2.15], "O115": [-1.62, -3.09, 0.0], "Ge7": [-2.75, 2.06, 1.17], "O230": [0.81, 1.31, -3.31], "O117": [-3.28, 1.68, -0.57], "O139": [-0.56, 3.23, -1.83], "O109": [-1.77, 3.43, 0.4], "Al148": [-2.28, 2.93, -1.49], "O138": [-2.23, 1.95, -3.05], "Ge24": [-0.19, 1.95, 3.91], "Al141": [-0.54, 2.56, -3.51], "O149": [2.91, -2.49, -2.54], "O108": [4.17, -2.1, -0.04], "O221": [3.81, 0.06, -2.73], "Ge21": [-2.92, -0.73, 3.7], "Al183": [4.31, -1.59, -1.93], "O112": [-5.43, -0.55, -0.85], "O166": [-5.66, -2.65, -2.66]}}], "higher_forms_with_the_passivant": {"charge 0": {"r²SCAN": [{"eV_higher": 0.26, "net_spin_moment_mu_B": 0, "new_bonds_angstrom": {"Ge6–F243": 1.75}}]}}, "run_times": ["r²SCAN relaxation in our DFT code, 25 runs (241 to 243 atoms): 102 to 802 s each on 16 vCPUs (AMD EPYC, AMD EPYC 9755, Intel Xeon, Intel Xeon 6975P-C).", "search of the defect's forms with the learned potential PET-MAD, 5 runs (241 to 243 atoms): 154 to 543 s each on 16 vCPUs (AMD EPYC, Intel Xeon).", "r²SCAN single point with a search for lower states in our DFT code, 7 runs (241 to 243 atoms): 150 to 1,033 s each on 16 vCPUs (AMD EPYC, Intel Xeon).", "r²SCAN rough single points on the proposed forms in our DFT code, 8 runs (241 to 243 atoms): 62 to 324 s each on 16 vCPUs (AMD EPYC, AMD EPYC 9755, AMD EPYC 9R45, Intel Xeon, Intel Xeon 6975P-C).", "HSE06 relaxation in our DFT code, 5 runs (242 to 243 atoms): 231 to 1,623 s each on 32 vCPUs (AMD EPYC, Intel Xeon).", "HSE06 single point with a search for lower states in our DFT code, 3 runs (242 to 243 atoms): 46 to 51 s each on one H100.", "HSE06 relaxation in our DFT code, 3 runs (241 atoms): 23 to 28 s each on one H200.", "HSE06 single point with a search for lower states in our DFT code, 3 runs (241 atoms): 43 to 48 s each on one H200.", "HISS single point with a search for lower states in our DFT code, 4 runs (241 to 242 atoms): 58 to 83 s each on one H200.", "TASK single point with a search for lower states in our DFT code, 4 runs (241 to 242 atoms): 160 to 453 s each on 16 vCPUs (AMD EPYC, Intel Xeon).", "relaxations with a learned potential, and not DFT, 6 runs (242 to 243 atoms): 3 to 13 s each on one shared H100.", "HSE06 single point with a search for lower states in our DFT code (242 atoms): 989 s on 32 vCPUs (AMD EPYC).", "HISS single point with a search for lower states in our DFT code (242 atoms): 84 s on one H100.", "r²SCAN relaxation in our DFT code (242 atoms): 11 s on one H100."]}